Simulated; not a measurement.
{"formula": "CuI", "space_group": "F-43m", "property": "the elastic constants, and the bulk, shear and Young's moduli", "method": {"name": "small strains, starting from the crystal as relaxed in r²SCAN+D3", "program": "our DFT code", "run_in": "r²SCAN+D3", "as_run": ["Our DFT code strained the relaxed crystal, in r²SCAN+D3."], "in_general": "The cell is strained slightly along each independent direction, its atoms are relaxed, and the elastic constants are read from the stresses, in the ground state's own method and magnetic order. The moduli are Hill's means for a dense polycrystal at 0 K. They say how a perfect crystal gives at first, and nothing of when it yields or breaks. Our DFT code, VASP or ABINIT gives the forces and stresses, and our own scripts fit the constants to them. Outside our DFT code they also relax the atoms, and they correct VASP's stress for its cutoff."}, "notes": ["Our DFT code strained the relaxed crystal, in r²SCAN+D3."], "structure": {"cell": {"a": 5.98}, "sites": [["Cu", "4a", 0, 0, 0], ["I", "4c", 0.25, 0.25, 0.25]], "relaxed_in": "r²SCAN+D3", "starting_structure": "a measured one from the Crystallography Open Database"}, "values": {"bulk_modulus_in_GPa": 47, "shear_modulus_in_GPa": 16, "Young's_modulus_in_GPa": 43}, "notes_on_the_results": {"notes": ["Elastic constants in GPa (atoms relaxed under strains of about 1%): C₁₁ = 58.8, C₁₂ = 40.9, C₄₄ = 22.9.", "A polycrystal, by Hill's mean: bulk modulus 46.9 GPa, shear modulus 15.8 GPa, Young's modulus 42.5 GPa, Poisson's ratio 0.35."]}, "run_times": {"this_calculation": ["Our DFT code, r²SCAN+D3 relaxation in a fixed cell for the elastic constants, 2 runs (2 atoms, 7×7×7 k-mesh, 3 steps): 11 s each on 4 vCPUs (Intel Xeon)."]}}